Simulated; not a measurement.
{"formula": "Pm3SmO6", "space_group": "R-3", "property": "a calculation that gave no result", "of": {"calculation": "a search for hops corrected by DFT", "settings": {"ion": "Pm", "by": "vacancy", "directions": 1}}, "method": {"name": "a search for hops corrected by DFT, for the crystal as relaxed in r²SCAN", "program": "UPET 0.3.1, and our DFT code"}, "notes": ["The remaining notes are on the crystal's structure and ground state.", "Pm and Sm are calculated as trivalent, with their 4f electrons held in the core, so those moments and levels are left out. Their PAW files are pslibrary's, regenerated with an added f projector that was set by agreement with VASP.", "Sm's empty 4f level may really lie below the conduction band, and narrow the gap.", "The gap in r²SCAN is usually too narrow, unless a real 4f level lies inside it."], "caution": "The crystal's structure or ground state is in some doubt; see the notes after the results.", "structure": {"cell": {"a": 9.952, "c": 11.689}, "sites": [["Pm", "18f", 0.0379, 0.2653, 0.2104], ["Sm", "3a", 0, 0, 0], ["Sm", "3b", 0, 0, 0.5], ["O", "18f", 0.0266, 0.2189, 0.4043], ["O", "18f", 0.028, 0.1868, 0.8699]], "relaxed_in": "r²SCAN", "starting_structure": "a calculated one from the Alexandria database"}, "ground_state": {"method": "r²SCAN", "program": "our DFT code", "energy_above_hull_meV_per_atom": 19, "magnetic_order_without_4f_moments": "none"}, "notes_on_the_results": {"notes": ["No barrier is given for Pm by vacancies, since DFT didn't settle the saddle in 10 steps from the learned potential's structure. The search ran in the learned potential PET-OMat, in a supercell of 60 atoms that repeats every 10.0 Å, with the crystal's lattice held. The vacancy is made by removing Pm³⁺, against a uniform background charge. A real vacancy may take a lower charge than that. As the potential relaxes it in this supercell, without DFT, the vacancy can rest in several forms. The lowest turned up only along one of the paths, and is on a single site. Another, which is 0.68 eV higher, is on a single site. In r²SCAN, the plain vacancy is the lowest, and the form that turned up along a path is as low. As DFT relaxed the form that turned up along a path, an atom moved 0.8 Å, so its energy may be another form's. Energies are counted from the vacancy's lowest form, and the potential's values, in the same supercell, are in brackets. Those values and all of the potential's other figures below come from structures that the potential relaxed and DFT didn't. The potential's figures are counted from its own lowest form, which it puts 0.68 eV below the one that is lowest in r²SCAN. The hops calculated in r²SCAN are one of 4.29 Å in the ab plane, with its saddle at 2.91 eV (2.81); one of 4.99 Å, at 3.14 eV (2.87). DFT's steps broke off before they had settled the saddle at 3.14 eV, so that energy is only the last step's, and is no result. The potential's own energies, on structures that it relaxed and DFT didn't, give 2.87 eV in this supercell. DFT has no energy for the saddle that limits the path, so none of its figures counts as a value. The potential's own figures are also in doubt, since the vacancy's forms shift against each other by 2.55 eV between supercells of 60 and 180 atoms. Within one search, any second potential only recalculates the energies, with no atom moved, and its figures aren't given here.", "The remaining notes are on the crystal's structure and ground state.", "Another structure of this formula, one built by analogy in space group P1, lies 19 meV per atom below the crystal."]}, "run_times": {"this_calculation": ["The learned potential PET-OMat, relaxations and nudged elastic bands for a vacancy's hops, then single points of the smaller cell in MACE-MPA-0 (59 atoms, at least 6 paths, minima and saddles relaxed again with 179 atoms): 21 min on 16 vCPUs (AMD EPYC).", "The learned potential PET-OMat, finite-difference Hessian to precondition DFT's steps, 4 runs (59 atoms): 35 to 40 s each on 4 vCPUs (AMD EPYC), summing to 2.5 min.", "Our DFT code, r²SCAN single point, 33 runs (59 atoms, 1 k-point, charged cell): 23 to 43 s each on 4 vCPUs (Intel Xeon), summing to 19 min.", "Together these used 7.0 vCPU-hours."]}}